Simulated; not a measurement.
{"formula": "NiPd5Al2", "space_group": "Pbam", "property": "relaxed structure and formation energy", "method": {"name": "r²SCAN", "program": "dft", "known_error": "On magnetic metals in our tests, it missed measured formation enthalpies by 0.08 eV per atom and volumes by 2% on average. Its competing phases and elements may have used any of our builds. Put on one zero, their energies agreed within 0.13 meV per atom in nine of ten, but about one magnetic run in fifty ended in another state."}, "notes": ["A learned potential took the relaxation's first steps, and DFT finished it. No distortion of lower symmetry was looked for, except any that an order of spins or orbitals brings, so the crystal may be unstable against one.", "The hull is built from a list of measured and predicted phases of these elements, in the same method. Most of those were relaxed by a learned potential and then loosely by DFT, which in a few left the potential's cell as it was.", "In our tests the cohesive energies of 22 transition metals missed by 0.4 eV per atom on average, and a compound carries its elements' errors in proportion.", "The states at the Fermi level are averaged over about 0.1 eV.", "A label such as Pd1 counts that element's sites, in the structure's order.", "The formation energy is relative to ferromagnetic fcc Ni, fcc Pd (ferromagnetic in r²SCAN, unlike the real metal; the moments lower that metal by about 10 meV per Pd atom) and fcc Al.", "Our list of phases has no other structure of this formula, so none was compared.", "r²SCAN can give a metal moments that are too large, or that the real one lacks, and can choose the wrong order."], "values": {"formation_energy_eV_per_atom": -0.584, "energy_above_hull_meV_per_atom": 55, "cohesive_energy_eV_per_atom": 4.63, "band_gap_eV": 0.0, "states_at_fermi_level_per_eV_per_atom": 0.49, "unenhanced_sommerfeld_coefficient_mJ_per_K2_per_mol_of_atoms": 1.16, "density_g_per_cm3": 9.56, "volume_Å3_per_atom": 13.99, "magnetic_order": "ferromagnetic", "kind_of_order_is_decided_in_this_method": true, "net_moment_μB_per_formula_unit": 1.19, "dimensions_of_bonding": 3, "is_polar": false, "nearest_neighbours_Å": {"Ni–Pd": 2.54, "Pd–Al": 2.58}, "neighbours": {"Ni": "8 Pd (2 at 2.54, 4 at 2.56 and 2 at 2.68 Å) and 4 Al at 2.90 Å [cuboctahedron]", "Pd1": "4 Al at 2.64 Å, 2 Ni at 2.68 Å and 6 Pd (4 at 2.80 and 2 at 2.81 Å) [cuboctahedron]", "Pd2": "1 Ni at 2.54 Å, 4 Al (2 at 2.58 and 2 at 2.83 Å) and 7 Pd (2 at 2.69, 4 at 2.80 and 1 at 2.81 Å) [cuboctahedron]", "Pd3": "2 Ni at 2.56 Å, 4 Al (1 at 2.63, 1 at 2.65 and 2 at 2.71 Å) and 6 Pd at 2.80 Å [cuboctahedron]", "Al": "10 Pd at 2.58 to 2.83 Å and 2 Ni at 2.90 Å [cuboctahedron]"}, "shortest_distances_of_other_pairs_Å": {"Al–Al": 3.5, "Ni–Ni": 3.95}, "lowest_mixture_of_other_formulas": [{"formula": "Pd5Al2", "space_group": "Pnma", "share_of_atoms": 0.875, "formation_energy_eV_per_atom": -0.731, "structure_is_by_analogy": true}, {"formula": "Ni", "share_of_atoms": 0.125}], "energy_above_that_mixture_meV_per_atom": 55}, "structure": {"cell": {"a": 5.353, "b": 10.584, "c": 3.952}, "sites": [["Ni", "2a", 0, 0, 0], ["Pd", "2c", 0, 0.5, 0], ["Pd", "4g", 0.0717, 0.2369, 0], ["Pd", "4h", 0.2063, 0.8863, 0.5], ["Al", "4h", 0.2007, 0.6306, 0.5]], "relaxed_in": "r²SCAN", "before_relaxation": {"source": "a calculated one from the Alexandria database", "space_group": "Pbam", "cell": {"a": 5.398, "b": 10.698, "c": 3.99}, "sites": [["Ni", "2a", 0, 0, 0], ["Pd", "2c", 0, 0.5, 0], ["Pd", "4g", 0.07, 0.2381, 0], ["Pd", "4h", 0.2071, 0.8863, 0.5], ["Al", "4h", 0.2043, 0.6303, 0.5]]}}, "run_times": {"relaxation_and_ground_state": ["The learned potential PET-OMat, first guess at the structure, which DFT may not use (16 atoms): 10 s on 4 vCPUs (AMD EPYC).", "r²SCAN single point, 2 runs (16 atoms): 28 s (48 k-points, spin-polarised) and 39 s (140 k-points, light settings) on 4 vCPUs (Intel Xeon).", "r²SCAN single point, 15 runs (spin-polarised): from 20 s (16 atoms, 140 k-points, light settings) to 3.5 min (32 atoms, 220 k-points) on 16 vCPUs (Intel Xeon), summing to 16 min.", "r²SCAN relaxation, 2 runs (16 atoms, 180 k-points, spin-polarised, 5 steps): 34 to 50 s each on 16 vCPUs (Intel Xeon).", "r²SCAN single point with band energies (16 atoms, 440 k-points, bands at 202 k-points, spin-polarised): 64 s on 16 vCPUs (Intel Xeon).", "Together these used 5.1 vCPU-hours."]}}